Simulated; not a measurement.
{"formula": "Nb2V4Zn3N3", "space_group": "C2/c", "property": "Bader charges", "method": {"name": "r²SCAN, with Bader's analysis of the density", "program": "our DFT code", "known_error": "In our tests on over 100 crystals, our DFT code's and VASP's mean charges of an element differed by 0.01 e in the median, and by about 0.3 e at most, in perchlorates, where our DFT code's match a calculation with all the electrons."}, "notes": ["A Bader charge is not an oxidation state: in a salt it's usually smaller, and in an alloy it also counts how the atoms share the space.", "Our own script averages the atoms' charges, and gives any maximum of the density on a bond between two like atoms of a non-metal or metalloid to those atoms.", "Electrons between the atoms, as in an electride, count as an atom's unless the density has a maximum there."], "structure": {"cell": {"a": 8.776, "b": 5.068, "c": 13.148, "beta": 102.88}, "sites": [["Nb", "8f", 0.043, 0.0827, 0.8811], ["V", "8f", 0.107, 0.4145, 0.0743], ["V", "8f", 0.2268, 0.4156, 0.4254], ["Zn", "4e", 0, 0.428, 0.25], ["Zn", "8f", 0.2445, 0.1608, 0.2496], ["N", "4c", 0.25, 0.25, 0], ["N", "8f", 0.0783, 0.2347, 0.4998]], "relaxed_in": "r²SCAN", "starting_structure": "a calculated one from the Open Quantum Materials Database"}, "values": {"mean_charges_e": {"Nb": 1.12, "V": 1.15, "Zn": -0.57, "N": -1.71}, "mean_basin_volumes_Å3": {"Nb": 15.2, "V": 9.5, "Zn": 15.2, "N": 9.5}}, "ground_state": {"method": "r²SCAN", "program": "our DFT code", "energy_above_hull_meV_per_atom": 49, "magnetic_order": "none"}, "run_times": {"this_property": ["Our DFT code, r²SCAN single point with Bader charges (24 atoms, 300 k-points): 76 s on 16 vCPUs (Intel Xeon)."]}}